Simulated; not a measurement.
{"formula": "ZrNi5", "space_group": "F-43m", "property": "sound speeds, the Debye temperature, and rough estimates of the thermal conductivity", "method": {"name": "Christoffel's equation for sound, starting from the crystal as relaxed in rev-vdW-DF2", "program": "VASP 6.6.1", "run_in": "rev-vdW-DF2", "by_quantity": ["Debye temperature, longitudinal speed of sound, transverse speed of sound: rev-vdW-DF2, from the elastic constants"], "in_general": "The elastic constants, from strained cells in the ground state's own method, give the speeds and the Debye temperature. Cahill's model gives the conductivity of a glass, and Slack's formula a rough one for the crystal, with no scattering calculated and the anharmonicity guessed from Poisson's ratio. In our test on 51 measured crystals, with r²SCAN's elastic constants, Slack's was typically off by a factor of 2.6, either way. The ground state's own program gives the stresses. Our own scripts fit the elastic constants to them, and apply the published formulas."}, "values": {"longitudinal_sound_speed_of_a_polycrystal_in_km/s": 6.03, "shear_sound_speed_of_a_polycrystal_in_km/s": 3.22, "Debye_mean_of_the_sound_speeds_in_km/s": 3.6, "highest_sound_speed_in_any_direction_in_km/s": 6.11, "lowest_sound_speed_in_any_direction_in_km/s": 3.05, "acoustic_impedance_of_a_polycrystal_in_MRayl": 52.1, "Debye_temperature_from_the_elastic_constants_in_K": 464, "least_lattice_thermal_conductivity_at_300_K_by_Cahill's_model_in_W/(m_K)": 1.11, "lattice_thermal_conductivity_at_300_K_by_Slack's_formula_in_W/(m_K)": null}, "structure": {"cell": {"a": 6.661}, "sites": [["Zr", "4a", 0, 0, 0], ["Ni", "4c", 0.25, 0.25, 0.25], ["Ni", "16e", 0.624, 0.624, 0.624]], "relaxed_in": "rev-vdW-DF2", "starting_structure": "a calculated one from the Materials Project"}, "notes_on_the_results": {"notes": ["Sound, from the elastic constants by VASP's rev-vdW-DF2: in a polycrystal 6.03 km/s lengthwise and 3.22 in shear, from a bulk modulus of 195 GPa, a shear modulus of 89.7 GPa and a density of 8.65 g/cm³. Its acoustic impedance is 52.1 MRayl.", "The three waves' speeds in km/s are 5.91, 3.34 and 3.34 along a. Over all directions they range from 3.05 to 6.11.", "Debye temperature: 464 K, from a mean speed of 3.60 km/s, which is over the single crystal's directions and weights the slowest waves most.", "Cahill's model gives 1.11 W/(m K) at 300 K for the conductivity that its lattice would have as a glass, which is roughly the least that it could have.", "In rev-vdW-DF2 it is a metal, whose electrons carry and scatter heat, so Slack's estimate is left out."]}, "run_times": {"this_calculation": ["The learned potential PET-OMat, finite-difference Hessian to precondition DFT's relaxation, 2 runs (6 atoms): 11 to 12 s each on 4 vCPUs (Intel Xeon).", "VASP, rev-vdW-DF2 relaxation in a fixed cell for the elastic constants, 2 runs (6 atoms, 15×15×15 k-mesh, 3 steps): 24 to 28 min each on 16 vCPUs (AMD EPYC).", "Together these used 14 vCPU-hours."]}}